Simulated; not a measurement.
{"material": "amorphous Ga₀.₉Nb₀.₁O₁.₆ on Si", "family": "amorphous insulators on silicon, germanium and other cubic channels", "design": {"channel": "Si", "host": "Ga", "guest": "Nb", "share": 0.1, "nitrogen": 0}, "what": "one periodic stack of amorphous Ga₀.₉Nb₀.₁O₁.₆ and Si(001), with two interfaces", "formula": "Ga45Nb5O96Si88", "method": "A stack is periodic, with two abrupt interfaces on Si(001), and has no native oxide, interlayer, hydrogen or fixed charge. The insulator has just enough extra anions to take the electrons of the faces' cut bonds. The insulator was melted and quenched between the faces by the learned potential PET-MAD, with every mass set to 25 u, under restraints that keep the channel whole, its back bonds free of anions, the anions apart and the film unpolarised. Then r²SCAN relaxed it for up to about eight steps at one k-point, with the channel's inner planes held, and lined up the two sides by the potentials at their atoms. The insulator's edges are medians over 6 cells of the glass alone, which PET-MAD quenched and r²SCAN relaxed. They are from PBE0 with 1/ε∞ of exact exchange, in one snapshot of PET-MAD's zero-point and 300 K vibrations. The channel's edges are HSE06's at r²SCAN's lattice, with the valence edge raised as spin–orbit coupling raises r²SCAN's. The code is our DFT code, but for the channel's lattice and spin–orbit shift and the glass's ε∞, which are VASP's.", "check_against_measurements": {"summary": "This method failed its check, against internal photoemission from one group on 12 channels and photoemission from seven groups on silicon. Between channels, a change in the insulator's conduction edge over the channel's valence edge was 0.68 eV off (root mean square), where 0.5 was allowed and predicting no change gives 0.70. A change of insulator was 0.69 eV off for electrons, against 0.64, and 0.87 for holes, against 0.92. Without silica, both were about twice as far off as predicting no change. Against internal photoemission, the conduction edges of insulators other than silica lay 0.5 eV too low on silicon, on average, and 0.5 eV too high on germanium. Barriers for holes were 0.7 eV too high on average, and Al₂O₃'s and HfO₂'s on silicon 0.9 to 2.3 eV too high. Nine of the alloy channels weren't compared, SiGe among them. The channel's gap, which the barrier for electrons subtracts, is unchecked, as are the density, the permittivity and the bonds.", "properties": {}}, "caveats": ["The potential feels no long-range field, and it sets where the ions near the interface end up, and so the interface's dipole. Melting eight pairs again in r²SCAN moved their mean barriers by up to 0.7 eV, and the standard errors leave that out.", "A stack has a gap if r²SCAN gives it over 0.3 eV at its one k-point. The others are averaged in, and the mean is unsound if they are the majority.", "By our own rule, a cell is partly crystallised if its cations' strongest Bragg peak is over half a perfect crystal's. Glassy ones have 0.15 to 0.4 of it, and some lie between.", "The hybrid's gaps of these glasses can miss those of real films by about 2 eV either way. Silica's is 9.9 eV against a measured 8.9 (Afanas'ev and Stesmans, 2000)."], "this_stack": {"electron_barrier_ev": null, "hole_barrier_ev": null, "r2scan_gap_at_one_k_point_ev": 0.012}, "mean_of_all_stacks": {"electron_barrier_ev": null, "hole_barrier_ev": null, "percent_with_a_gap": 10.0}, "partly_crystallised": false, "strongest_bragg_peak_of_the_cations": 0.185, "mean_atom_of_the_channel_faces": {"bonds_to_insulator_anions": 2.0, "bonds_to_insulator_cations": 0.0, "bonds_along_the_face": 0.0, "share_with_under_four_bonds": 0.0}, "largest_force_left_ev_angstrom": 0.106, "quench_ps": 14.7, "structure_from_learned_potential": {"lattice_angstrom": [[10.88, 0.0, 0.0], [0.0, 10.88, 0.0], [0.0, 0.0, 32.054]], "sites_fractional": [["Si", 0.9849, 0.0202, 0.4321], ["Si", 0.3104, 0.2814, 0.4237], ["Si", 0.9799, 0.4777, 0.4281], ["Si", 0.2571, 0.777, 0.4232], ["Si", 0.4824, 0.9647, 0.4288], ["Si", 0.7654, 0.2756, 0.4225], ["Si", 0.4953, 0.5016, 0.4131], ["Si", 0.7032, 0.701, 0.4294], ["Si", 0.134, 0.3729, 0.387], ["Si", 0.3941, 0.1238, 0.383], ["Si", 0.118, 0.8958, 0.3851], ["Si", 0.3625, 0.6337, 0.3791], ["Si", 0.6298, 0.3772, 0.3766], ["Si", 0.8699, 0.1278, 0.3822], ["Si", 0.6227, 0.8617, 0.3851], ["Si", 0.8725, 0.6246, 0.3867], ["Si", 0.0039, 0.2506, 0.3415], ["Si", 0.2527, 0.0065, 0.341], ["Si", 0.999, 0.7554, 0.3433], ["Si", 0.244, 0.4984, 0.3396], ["Si", 0.5051, 0.2485, 0.3376], ["Si", 0.7464, 0.9954, 0.3418], ["Si", 0.4987, 0.7502, 0.3387], ["Si", 0.757, 0.5063, 0.3385], ["Si", 0.125, 0.125, 0.297], ["Si", 0.375, 0.375, 0.297], ["Si", 0.125, 0.625, 0.297], ["Si", 0.375, 0.875, 0.297], ["Si", 0.625, 0.125, 0.297], ["Si", 0.875, 0.375, 0.297], ["Si", 0.625, 0.625, 0.297], ["Si", 0.875, 0.875, 0.297], ["Si", 0.0, 0.0, 0.2546], ["Si", 0.25, 0.25, 0.2546], ["Si", 0.0, 0.5, 0.2546], ["Si", 0.25, 0.75, 0.2546], ["Si", 0.5, 0.0, 0.2546], ["Si", 0.75, 0.25, 0.2546], ["Si", 0.5, 0.5, 0.2546], ["Si", 0.75, 0.75, 0.2546], ["Si", 0.125, 0.375, 0.2121], ["Si", 0.375, 0.125, 0.2121], ["Si", 0.125, 0.875, 0.2121], ["Si", 0.375, 0.625, 0.2121], ["Si", 0.625, 0.375, 0.2121], ["Si", 0.875, 0.125, 0.2121], ["Si", 0.625, 0.875, 0.2121], ["Si", 0.875, 0.625, 0.2121], ["Si", 0.0, 0.25, 0.1697], ["Si", 0.25, 0.0, 0.1697], ["Si", 0.0, 0.75, 0.1697], ["Si", 0.25, 0.5, 0.1697], ["Si", 0.5, 0.25, 0.1697], ["Si", 0.75, 0.0, 0.1697], ["Si", 0.5, 0.75, 0.1697], ["Si", 0.75, 0.5, 0.1697], ["Si", 0.125, 0.125, 0.1273], ["Si", 0.375, 0.375, 0.1273], ["Si", 0.125, 0.625, 0.1273], ["Si", 0.375, 0.875, 0.1273], ["Si", 0.625, 0.125, 0.1273], ["Si", 0.875, 0.375, 0.1273], ["Si", 0.625, 0.625, 0.1273], ["Si", 0.875, 0.875, 0.1273], ["Si", 0.0026, 0.9962, 0.083], ["Si", 0.2547, 0.2467, 0.085], ["Si", 1.0, 0.499, 0.0855], ["Si", 0.2514, 0.7491, 0.0829], ["Si", 0.5067, 0.9956, 0.0863], ["Si", 0.7465, 0.2543, 0.0829], ["Si", 0.5029, 0.4992, 0.0808], ["Si", 0.7526, 0.7479, 0.0825], ["Si", 0.1234, 0.369, 0.045], ["Si", 0.3911, 0.1262, 0.045], ["Si", 0.1337, 0.8786, 0.0381], ["Si", 0.3713, 0.6197, 0.0377], ["Si", 0.6307, 0.3809, 0.034], ["Si", 0.871, 0.1213, 0.0431], ["Si", 0.6283, 0.8775, 0.0405], ["Si", 0.8844, 0.6248, 0.0403], ["Si", 0.9824, 0.26, 0.0023], ["Si", 0.2835, 0.9994, 0.9993], ["Si", 0.0342, 0.7223, 0.9974], ["Si", 0.223, 0.498, 0.9972], ["Si", 0.5225, 0.225, 0.9948], ["Si", 0.7345, 0.021, 0.9962], ["Si", 0.4734, 0.7809, 0.0004], ["Si", 0.7936, 0.4849, 0.991], ["O", 0.3452, 0.8117, 0.6849], ["O", 0.8254, 0.2489, 0.6972], ["O", 0.701, 0.2286, 0.4647], ["O", 0.2531, 0.0909, 0.9619], ["O", 0.185, 0.3477, 0.5204], ["O", 0.778, 0.4279, 0.8576], ["O", 0.7578, 0.2531, 0.7894], ["O", 0.8873, 0.3689, 0.9891], ["O", 0.8605, 0.8428, 0.8724], ["O", 0.1424, 0.6009, 0.5497], ["O", 0.0335, 0.201, 0.9608], ["Ga", 0.0216, 0.9687, 0.754], ["Ga", 0.3501, 0.3885, 0.534], ["O", 0.5731, 0.2978, 0.6585], ["O", 0.6906, 0.467, 0.5148], ["Ga", 0.7166, 0.2089, 0.6538], ["O", 0.6267, 0.8899, 0.6964], ["Ga", 0.5278, 0.9809, 0.8283], ["O", 0.5366, 0.815, 0.857], ["Nb", 0.6823, 0.6188, 0.5406], ["O", 0.4498, 0.2605, 0.9528], ["O", 0.251, 0.4403, 0.7571], ["O", 0.1521, 0.7505, 0.8393], ["Ga", 0.7569, 0.6097, 0.6467], ["O", 0.1672, 0.4677, 0.637], ["Ga", 0.1383, 0.3376, 0.8518], ["O", 0.8736, 0.3732, 0.4351], ["Ga", 0.9239, 0.808, 0.5869], ["Ga", 0.4863, 0.1858, 0.5656], ["O", 0.2379, 0.4798, 0.8471], ["O", 0.141, 0.6511, 0.7011], ["O", 0.1881, 0.7136, 0.4621], ["Ga", 0.8521, 0.1744, 0.7482], ["Ga", 0.8528, 0.8462, 0.5023], ["O", 0.549, 0.5627, 0.8846], ["O", 0.6922, 0.0465, 0.629], ["O", 0.6306, 0.1242, 0.9834], ["O", 0.5499, 0.7564, 0.5387], ["O", 0.2497, 0.4138, 0.9567], ["O", 0.5111, 0.8881, 0.7768], ["Ga", 0.2066, 0.8041, 0.7163], ["Ga", 0.1147, 0.305, 0.7636], ["O", 0.2889, 0.1961, 0.4643], ["O", 0.1952, 0.2262, 0.8921], ["O", 0.4934, 0.1502, 0.8168], ["O", 0.8309, 0.702, 0.5492], ["O", 0.9418, 0.4133, 0.5582], ["Nb", 0.4785, 0.7046, 0.9005], ["O", 0.3851, 0.6723, 0.8019], ["Nb", 0.8025, 0.6335, 0.7601], ["O", 0.0073, 0.8332, 0.5316], ["Ga", 0.2934, 0.9676, 0.5563], ["O", 0.4568, 0.0165, 0.5578], ["Ga", 0.282, 0.249, 0.9426], ["Ga", 0.5819, 0.2611, 0.7826], ["O", 0.1302, 0.6113, 0.9835], ["O", 0.0036, 0.6117, 0.879], ["O", 0.4427, 0.0757, 0.6592], ["Ga", 0.2138, 0.4877, 0.7012], ["O", 0.5934, 0.5958, 0.4377], ["O", 0.7362, 0.7365, 0.4784], ["Ga", 0.4393, 0.6784, 0.6578], ["O", 0.0506, 0.8808, 0.7023], ["Ga", 0.2778, 0.8235, 0.8109], ["Ga", 0.851, 0.9887, 0.8402], ["Ga", 0.376, 0.9302, 0.6447], ["O", 0.5026, 0.4036, 0.8135], ["O", 0.8557, 0.6648, 0.6991], ["Ga", 0.0344, 0.1566, 0.9059], ["Ga", 0.9434, 0.3484, 0.6086], ["Ga", 0.0886, 0.0708, 0.5963], ["O", 0.3053, 0.2903, 0.6792], ["O", 0.476, 0.2854, 0.5177], ["O", 0.0372, 0.1199, 0.4655], ["O", 0.0404, 0.992, 0.9042], ["O", 0.717, 0.7832, 0.7619], ["Ga", 0.8969, 0.4899, 0.8995], ["Ga", 0.0598, 0.4661, 0.5247], ["Ga", 0.9789, 0.7614, 0.8389], ["Ga", 0.6273, 0.4824, 0.8419], ["O", 0.416, 0.5398, 0.5332], ["O", 0.3661, 0.8719, 0.4385], ["Ga", 0.8977, 0.4075, 0.7015], ["Nb", 0.6633, 0.9561, 0.7468], ["O", 0.3466, 0.969, 0.8319], ["Ga", 0.9973, 0.7316, 0.6798], ["Ga", 0.1398, 0.7407, 0.5146], ["O", 0.3749, 0.8851, 0.9837], ["Ga", 0.9218, 0.8983, 0.926], ["O", 0.9653, 0.9118, 0.8043], ["O", 0.7929, 0.9655, 0.9545], ["O", 0.4042, 0.3985, 0.437], ["O", 0.602, 0.5954, 0.6743], ["Ga", 0.8739, 0.2979, 0.8358], ["Nb", 0.4318, 0.1886, 0.7032], ["Ga", 0.7829, 0.0786, 0.5797], ["Ga", 0.6609, 0.8841, 0.6414], ["O", 0.0231, 0.1456, 0.7527], ["Ga", 0.55, 0.7358, 0.8002], ["O", 0.8976, 0.9182, 0.4537], ["O", 0.3402, 0.117, 0.7441], ["O", 0.3553, 0.2868, 0.586], ["O", 0.6575, 0.6043, 0.8022], ["Ga", 0.1736, 0.6164, 0.8745], ["O", 0.088, 0.2326, 0.6157], ["O", 0.7917, 0.7796, 0.6286], ["O", 0.8708, 0.4666, 0.6474], ["O", 0.0372, 0.7222, 0.6225], ["O", 0.976, 0.7675, 0.9546], ["O", 0.9329, 0.6542, 0.7939], ["O", 0.8993, 0.1426, 0.8584], ["O", 0.6964, 0.9935, 0.8144], ["O", 0.9396, 0.9884, 0.5933], ["Ga", 0.3279, 0.1189, 0.8031], ["Ga", 0.1574, 0.1855, 0.4976], ["Ga", 0.1675, 0.6139, 0.6078], ["O", 0.0625, 0.3869, 0.7135], ["O", 0.5055, 0.8235, 0.6258], ["O", 0.5058, 0.3376, 0.7347], ["O", 0.0185, 0.5258, 0.4741], ["O", 0.6565, 0.1868, 0.5556], ["O", 0.5934, 0.118, 0.7357], ["O", 0.8325, 0.0062, 0.7391], ["O", 0.0124, 0.3561, 0.8071], ["O", 0.2363, 0.9737, 0.6119], ["Ga", 0.53, 0.4428, 0.6887], ["O", 0.832, 0.223, 0.6107], ["Ga", 0.6465, 0.3038, 0.5109], ["O", 0.2871, 0.8117, 0.536], ["O", 0.7892, 0.4701, 0.7401], ["Ga", 0.3963, 0.6897, 0.5558], ["O", 0.2177, 0.241, 0.8068], ["O", 0.1725, 0.0801, 0.5432], ["Ga", 0.5782, 0.9258, 0.5245], ["O", 0.6707, 0.5737, 0.5947], ["O", 0.381, 0.534, 0.6843], ["O", 0.5315, 0.7324, 0.9549], ["O", 0.7456, 0.9467, 0.5391], ["Ga", 0.3496, 0.4913, 0.8011], ["O", 0.3126, 0.6808, 0.9012], ["O", 0.3305, 0.669, 0.6094], ["O", 0.9873, 0.3477, 0.8867], ["O", 0.5457, 0.9888, 0.4738], ["O", 0.7933, 0.53, 0.9425], ["Ga", 0.2377, 0.3123, 0.6273], ["O", 0.1982, 0.8882, 0.7647]]}, "structure_after_r2scan": {"lattice_angstrom": [[10.88, 0.0, 0.0], [0.0, 10.88, 0.0], [0.0, 0.0, 32.054]], "sites_fractional": [["Si", 0.9853, 0.0187, 0.4324], ["Si", 0.3099, 0.282, 0.4246], ["Si", 0.9793, 0.4786, 0.4282], ["Si", 0.2583, 0.7772, 0.4235], ["Si", 0.4812, 0.9663, 0.4285], ["Si", 0.7663, 0.2765, 0.423], ["Si", 0.494, 0.5023, 0.4141], ["Si", 0.7014, 0.7005, 0.4297], ["Si", 0.1334, 0.3732, 0.3877], ["Si", 0.3929, 0.1247, 0.3834], ["Si", 0.1178, 0.8949, 0.3855], ["Si", 0.3619, 0.6337, 0.3793], ["Si", 0.629, 0.3773, 0.3775], ["Si", 0.8692, 0.1271, 0.3827], ["Si", 0.6222, 0.8622, 0.3855], ["Si", 0.8712, 0.625, 0.3871], ["Si", 0.0039, 0.2503, 0.3421], ["Si", 0.2525, 0.0062, 0.3415], ["Si", 0.9985, 0.7553, 0.3434], ["Si", 0.2442, 0.4978, 0.3399], ["Si", 0.5049, 0.2484, 0.3381], ["Si", 0.7465, 0.9951, 0.3419], ["Si", 0.4986, 0.7498, 0.3391], ["Si", 0.7559, 0.5055, 0.339], ["Si", 0.125, 0.125, 0.297], ["Si", 0.375, 0.375, 0.297], ["Si", 0.125, 0.625, 0.297], ["Si", 0.375, 0.875, 0.297], ["Si", 0.625, 0.125, 0.297], ["Si", 0.875, 0.375, 0.297], ["Si", 0.625, 0.625, 0.297], ["Si", 0.875, 0.875, 0.297], ["Si", 0.0, 0.0, 0.2546], ["Si", 0.25, 0.25, 0.2546], ["Si", 0.0, 0.5, 0.2546], ["Si", 0.25, 0.75, 0.2546], ["Si", 0.5, 0.0, 0.2546], ["Si", 0.75, 0.25, 0.2546], ["Si", 0.5, 0.5, 0.2546], ["Si", 0.75, 0.75, 0.2546], ["Si", 0.125, 0.375, 0.2121], ["Si", 0.375, 0.125, 0.2121], ["Si", 0.125, 0.875, 0.2121], ["Si", 0.375, 0.625, 0.2121], ["Si", 0.625, 0.375, 0.2121], ["Si", 0.875, 0.125, 0.2121], ["Si", 0.625, 0.875, 0.2121], ["Si", 0.875, 0.625, 0.2121], ["Si", 0.0, 0.25, 0.1697], ["Si", 0.25, 0.0, 0.1697], ["Si", 0.0, 0.75, 0.1697], ["Si", 0.25, 0.5, 0.1697], ["Si", 0.5, 0.25, 0.1697], ["Si", 0.75, 0.0, 0.1697], ["Si", 0.5, 0.75, 0.1697], ["Si", 0.75, 0.5, 0.1697], ["Si", 0.125, 0.125, 0.1273], ["Si", 0.375, 0.375, 0.1273], ["Si", 0.125, 0.625, 0.1273], ["Si", 0.375, 0.875, 0.1273], ["Si", 0.625, 0.125, 0.1273], ["Si", 0.875, 0.375, 0.1273], ["Si", 0.625, 0.625, 0.1273], ["Si", 0.875, 0.875, 0.1273], ["Si", 0.0004, 0.9972, 0.0832], ["Si", 0.2527, 0.2481, 0.0859], ["Si", 0.9978, 0.5006, 0.0864], ["Si", 0.2494, 0.7496, 0.0832], ["Si", 0.5043, 0.9971, 0.0868], ["Si", 0.7456, 0.2544, 0.0829], ["Si", 0.5011, 0.4996, 0.0813], ["Si", 0.7511, 0.7487, 0.0833], ["Si", 0.1214, 0.371, 0.0463], ["Si", 0.3843, 0.1253, 0.0462], ["Si", 0.1295, 0.8779, 0.0386], ["Si", 0.367, 0.6177, 0.0384], ["Si", 0.6252, 0.3791, 0.0346], ["Si", 0.8681, 0.1205, 0.0424], ["Si", 0.6254, 0.8768, 0.0415], ["Si", 0.8789, 0.6234, 0.0411], ["Si", 0.9818, 0.2633, 0.0046], ["Si", 0.2798, 0.9959, 0.0008], ["Si", 0.0267, 0.7226, 0.9996], ["Si", 0.2158, 0.5, 0.9979], ["Si", 0.5118, 0.2249, 0.9971], ["Si", 0.7239, 0.0228, 0.9974], ["Si", 0.4702, 0.7783, 0.0033], ["Si", 0.7872, 0.4814, 0.9938], ["O", 0.3394, 0.8076, 0.6862], ["O", 0.819, 0.2504, 0.6983], ["O", 0.7043, 0.2283, 0.4656], ["O", 0.2495, 0.0823, 0.9617], ["O", 0.1846, 0.3503, 0.5199], ["O", 0.7699, 0.4329, 0.8581], ["O", 0.7522, 0.2534, 0.7912], ["O", 0.8841, 0.3677, 0.9892], ["O", 0.8528, 0.8413, 0.8744], ["O", 0.1397, 0.6021, 0.55], ["O", 0.0477, 0.214, 0.963], ["Ga", 0.0123, 0.9686, 0.7558], ["Ga", 0.3497, 0.3917, 0.5329], ["O", 0.5688, 0.2928, 0.6603], ["O", 0.6905, 0.4705, 0.5148], ["Ga", 0.7138, 0.2069, 0.6538], ["O", 0.6285, 0.8961, 0.6968], ["Ga", 0.5228, 0.9792, 0.8297], ["O", 0.5201, 0.8153, 0.86], ["Nb", 0.679, 0.6235, 0.539], ["O", 0.4331, 0.2619, 0.9565], ["O", 0.2417, 0.4406, 0.7585], ["O", 0.1438, 0.7521, 0.8449], ["Ga", 0.752, 0.6076, 0.6461], ["O", 0.1654, 0.4681, 0.6381], ["Ga", 0.1299, 0.3364, 0.8538], ["O", 0.8748, 0.373, 0.4361], ["Ga", 0.9233, 0.8091, 0.5877], ["Ga", 0.4866, 0.19, 0.5651], ["O", 0.2278, 0.4795, 0.8496], ["O", 0.1341, 0.6503, 0.7029], ["O", 0.1925, 0.714, 0.4633], ["Ga", 0.849, 0.1791, 0.7494], ["Ga", 0.8519, 0.8464, 0.5033], ["O", 0.5409, 0.5652, 0.8839], ["O", 0.6874, 0.0461, 0.6279], ["O", 0.6198, 0.1251, 0.9844], ["O", 0.5468, 0.7604, 0.539], ["O", 0.2375, 0.4165, 0.9567], ["O", 0.5165, 0.8783, 0.7786], ["Ga", 0.1998, 0.8031, 0.7174], ["Ga", 0.1087, 0.3058, 0.7652], ["O", 0.2902, 0.197, 0.4656], ["O", 0.1837, 0.2239, 0.8933], ["O", 0.488, 0.1488, 0.8187], ["O", 0.8268, 0.7095, 0.5496], ["O", 0.9424, 0.412, 0.558], ["Nb", 0.4704, 0.7022, 0.9044], ["O", 0.367, 0.6706, 0.8039], ["Nb", 0.7996, 0.6328, 0.7621], ["O", 0.0074, 0.8342, 0.5326], ["Ga", 0.2935, 0.9715, 0.5568], ["O", 0.457, 0.0204, 0.5577], ["Ga", 0.2635, 0.2469, 0.9462], ["Ga", 0.5773, 0.2557, 0.7828], ["O", 0.1235, 0.6136, 0.9844], ["O", 0.9958, 0.6097, 0.8824], ["O", 0.4401, 0.067, 0.6633], ["Ga", 0.2057, 0.4887, 0.7022], ["O", 0.591, 0.5966, 0.439], ["O", 0.7339, 0.7363, 0.479], ["Ga", 0.4341, 0.6742, 0.6585], ["O", 0.0433, 0.8793, 0.7042], ["Ga", 0.2627, 0.8235, 0.8136], ["Ga", 0.8461, 0.9889, 0.8427], ["Ga", 0.372, 0.9252, 0.6457], ["O", 0.4942, 0.4056, 0.8136], ["O", 0.8555, 0.654, 0.7], ["Ga", 0.0238, 0.16, 0.9089], ["Ga", 0.9416, 0.3473, 0.6084], ["Ga", 0.0869, 0.0703, 0.597], ["O", 0.3024, 0.2856, 0.6788], ["O", 0.4774, 0.2902, 0.5176], ["O", 0.0372, 0.1195, 0.4658], ["O", 0.0231, 0.996, 0.9079], ["O", 0.7381, 0.7901, 0.7596], ["Ga", 0.8862, 0.4898, 0.9025], ["Ga", 0.0585, 0.4676, 0.5241], ["Ga", 0.9712, 0.7596, 0.8419], ["Ga", 0.6196, 0.4844, 0.8412], ["O", 0.417, 0.5427, 0.5336], ["O", 0.3658, 0.8733, 0.439], ["Ga", 0.8909, 0.4109, 0.7015], ["Nb", 0.6633, 0.9526, 0.7484], ["O", 0.3408, 0.9674, 0.831], ["Ga", 0.991, 0.731, 0.6802], ["Ga", 0.1388, 0.7429, 0.5149], ["O", 0.3739, 0.8828, 0.9859], ["Ga", 0.9077, 0.8969, 0.9288], ["O", 0.9632, 0.913, 0.8075], ["O", 0.7772, 0.9686, 0.9544], ["O", 0.4022, 0.4002, 0.4382], ["O", 0.5971, 0.5903, 0.6737], ["Ga", 0.8654, 0.2997, 0.8377], ["Nb", 0.4257, 0.1861, 0.7044], ["Ga", 0.7808, 0.0803, 0.5791], ["Ga", 0.6581, 0.8842, 0.6413], ["O", 0.0193, 0.1475, 0.7548], ["Ga", 0.5274, 0.7302, 0.8056], ["O", 0.9009, 0.9153, 0.4547], ["O", 0.3335, 0.1179, 0.746], ["O", 0.3554, 0.2919, 0.5857], ["O", 0.6475, 0.6127, 0.8019], ["Ga", 0.166, 0.6144, 0.879], ["O", 0.0864, 0.2331, 0.6159], ["O", 0.7905, 0.7791, 0.6305], ["O", 0.8645, 0.4641, 0.6468], ["O", 0.0351, 0.7217, 0.6233], ["O", 0.9629, 0.7677, 0.9574], ["O", 0.9269, 0.6507, 0.7975], ["O", 0.8887, 0.1445, 0.8604], ["O", 0.6913, 0.9907, 0.817], ["O", 0.9369, 0.9884, 0.5941], ["Ga", 0.3221, 0.1205, 0.8047], ["Ga", 0.1564, 0.1866, 0.4978], ["Ga", 0.1643, 0.6132, 0.6079], ["O", 0.0553, 0.388, 0.7148], ["O", 0.5024, 0.8205, 0.6277], ["O", 0.5006, 0.3345, 0.7356], ["O", 0.0163, 0.5303, 0.4741], ["O", 0.6571, 0.193, 0.5561], ["O", 0.5877, 0.1157, 0.7396], ["O", 0.8308, 0.0112, 0.7424], ["O", 0.0066, 0.3539, 0.8093], ["O", 0.236, 0.9742, 0.6127], ["Ga", 0.5244, 0.4392, 0.6894], ["O", 0.831, 0.2215, 0.6117], ["Ga", 0.6476, 0.307, 0.5106], ["O", 0.2842, 0.814, 0.5379], ["O", 0.7849, 0.4688, 0.7419], ["Ga", 0.3941, 0.6919, 0.5561], ["O", 0.2143, 0.2444, 0.8087], ["O", 0.1708, 0.0822, 0.5439], ["Ga", 0.5768, 0.9293, 0.5238], ["O", 0.6697, 0.5792, 0.5934], ["O", 0.3758, 0.5318, 0.6868], ["O", 0.5304, 0.7279, 0.9577], ["O", 0.7435, 0.9518, 0.5381], ["Ga", 0.3376, 0.4874, 0.8033], ["O", 0.3054, 0.6754, 0.906], ["O", 0.3286, 0.6654, 0.6099], ["O", 0.9754, 0.3479, 0.8888], ["O", 0.5435, 0.9933, 0.4735], ["O", 0.7817, 0.5278, 0.9449], ["Ga", 0.2361, 0.3134, 0.6267], ["O", 0.1882, 0.8835, 0.7665]]}, "definitions": "The barrier for holes is the channel's valence edge less the insulator's, and that for electrons is the insulator's conduction edge less the channel's. By our own rule, the glass's valence edge passes over one filled level for every 20 anions, which in oxides usually puts it 0.2 to 0.7 eV under the highest, and with nitrogen can put it further. Its conduction edge passes over up to as many empty levels that are spread over fewer than ten atoms.", "notes_on_the_results": {"why_null": "Most of this design's stacks have no gap, so charge can cross their interfaces and pin the line-up. The mean barriers are left null, as are those of each stack with no gap."}, "run_times": ["r²SCAN and HSE06 on the channel's crystal in our DFT code (8 atoms): 26 s on 16 vCPUs (Intel Xeon).", "melt, quench and vibrations of the glass with PET-MAD, 6 runs (120 atoms): 2,551 to 3,313 s each on 4 vCPUs (AMD EPYC).", "r²SCAN relaxation of the glass in our DFT code, 6 runs (120 atoms): 232 to 789 s each on 16 vCPUs (AMD EPYC, Intel Xeon).", "levels of the glass in our DFT code, once with HSE06 and twice with dielectric-dependent PBE0, 6 runs (120 atoms): 422 to 808 s each on 16 vCPUs (AMD EPYC, Intel Xeon).", "melt and quench of the insulator on the channel with PET-MAD, 10 runs (234 atoms): 780 to 1,515 s each on 16 vCPUs (AMD EPYC, Intel Xeon).", "r²SCAN relaxation of the stack in our DFT code, 10 runs (234 atoms): 126 to 270 s each on 16 vCPUs (AMD EPYC, Intel Xeon)."]}